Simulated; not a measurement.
{"material": "amorphous Al₀.₉Zn₀.₁O₁.₄₅ on monolayer WS₂", "family": "amorphous insulators on monolayer channels", "design": {"channel": "WS2", "host": "Al", "guest": "Zn", "share": 0.1, "nitrogen": 0}, "what": "one periodic stack of amorphous Al₀.₉Zn₀.₁O₁.₄₅ and monolayer WS₂, with two interfaces", "formula": "Al50W12Zn6H8O85S24", "method": "A stack is periodic, with one perfect trigonal prismatic sheet of 12 formula units between the two faces of a film of the insulator. The film was melted and quenched alone by the learned potential PET-MAD, with every mass set to 25 u, and four hydrogens on each face, which extra anions balance (two H₂O in an oxide). Restraints kept it within 21 Å, the anions apart, and each hydrogen on an anion near its face. That potential, with D3's dispersion, laid the sheet on the film and set the stack's height. Then r²SCAN+rVV10 relaxed its atoms for up to about eight steps at Γ, and r²SCAN at one other k-point lined up the sheet and the film's middle by the potentials at their atoms. The insulator's edges are medians over 6 cells of the glass alone, which PET-MAD quenched and r²SCAN relaxed. They are from PBE0 with 1/ε∞ of exact exchange, in one snapshot of PET-MAD's zero-point and 300 K vibrations. The sheet is cut from the 2H crystal, as r²SCAN+rVV10 relaxes that. Its edges are the free sheet's in HSE06, each moved as spin–orbit coupling moves r²SCAN's. The code is our DFT code, but for the crystal, the spin–orbit shifts and the glass's ε∞, which are VASP's.", "check_against_measurements": {"summary": "This method failed its check, against 20 barriers for holes by photoemission on MoS₂ and WS₂ of one or more layers. A change of insulator was 1.31 eV off (root mean square), where 0.5 was allowed and predicting no change gives 1.28. The values were 1.0 eV off, and the worst, one each of TiO₂ and ZnO, 2.5 eV. Three changes of channel on silica were 0.95 eV off, against 0.57. Six conduction edges by internal photoemission were from 0.4 eV too low to 1.4 eV too high. These figures are from before hydrogen was tethered to the anions in the melt. The channel's gap, which the barrier for electrons subtracts, is unchecked, as are the density, the permittivity and the bonds.", "properties": {}}, "caveats": ["The barriers rest on the dipoles of the film's faces, which the potential and the assumed amount of hydrogen set, and the standard errors leave that out. The potential feels no long-range field, and nothing keeps a film unpolarised. So a stack's barriers are for the film's middle, between faces whose own can differ by 2 eV. An insulator that is grown on a sheet may meet it quite differently, and its screening of the sheet's gap isn't included.", "A stack has a gap if r²SCAN gives it over 0.3 eV at its one k-point. The others are averaged in, and the mean is unsound if they are the majority.", "By our own rule, a cell is partly crystallised if its cations' strongest Bragg peak is over half a perfect crystal's. Glassy ones have 0.15 to 0.4 of it, and some lie between.", "The hybrid's gaps of these glasses can miss those of real films by about 2 eV either way. Silica's is 9.9 eV against a measured 8.9 (Afanas'ev and Stesmans, 2000).", "The quick quench leaves defects in some films, such as molecules of water, or silicon with under four anions."], "against_photoemission": "This very pair wasn't compared. In the check's Al₂O₃ on monolayer WS₂, the barrier for holes is 0.32 eV above one group's measured value. This design may miss by another amount.", "this_stack": {"electron_barrier_ev": 1.58, "hole_barrier_ev": 3.151, "r2scan_gap_at_one_k_point_ev": 2.239}, "mean_of_all_stacks": {"electron_barrier_ev": 1.627, "hole_barrier_ev": 3.103, "percent_with_a_gap": 100.0}, "partly_crystallised": false, "strongest_bragg_peak_of_the_cations": 0.22, "closest_pair_across_without_hydrogen": {"atoms": "S–O", "angstrom": 2.81}, "hydrogens_on_no_anion": 0, "quench_ps": 13.8, "structure_from_learned_potential": {"lattice_angstrom": [[10.97, 0.0, 0.0], [-5.485, 9.5, 0.0], [0.0, 0.0, 24.74]], "sites_fractional": [["W", 0.1632, 0.6347, 0.0569], ["S", 0.8303, 0.3015, 0.9946], ["S", 0.8291, 0.3028, 0.1209], ["W", 0.3304, 0.97, 0.057], ["S", 0.9964, 0.636, 0.9943], ["S", 0.9969, 0.6338, 0.1204], ["W", 0.1651, 0.1365, 0.0584], ["S", 0.8326, 0.8029, 0.9959], ["S", 0.83, 0.8019, 0.1217], ["W", 0.3298, 0.4689, 0.0576], ["S", 0.9972, 0.1355, 0.9966], ["S", 0.9967, 0.1363, 0.1212], ["W", 0.4973, 0.8028, 0.057], ["S", 0.163, 0.4679, 0.994], ["S", 0.1635, 0.4698, 0.1205], ["W", 0.4954, 0.3022, 0.0572], ["S", 0.1636, 0.9701, 0.9946], ["S", 0.1655, 0.9695, 0.1211], ["W", 0.6637, 0.6362, 0.0575], ["S", 0.3289, 0.3022, 0.9946], ["S", 0.3313, 0.304, 0.1213], ["W", 0.8302, 0.968, 0.0583], ["S", 0.4975, 0.6362, 0.9942], ["S", 0.4968, 0.6369, 0.1206], ["W", 0.6637, 0.1358, 0.0576], ["S", 0.3305, 0.803, 0.9938], ["S", 0.3292, 0.8022, 0.1191], ["W", 0.8295, 0.4682, 0.0571], ["S", 0.4974, 0.1362, 0.9941], ["S", 0.4964, 0.1365, 0.1203], ["W", 0.9978, 0.8028, 0.0584], ["S", 0.6618, 0.4687, 0.9938], ["S", 0.6627, 0.4689, 0.1202], ["W", 0.9968, 0.3033, 0.0582], ["S", 0.6652, 0.9699, 0.9944], ["S", 0.6633, 0.9687, 0.1202], ["Al", 0.8818, 0.0584, 0.3925], ["O", 0.2785, 0.0598, 0.4147], ["O", 0.0448, 0.5659, 0.307], ["Al", 0.6534, 0.1901, 0.8239], ["Al", 0.4496, 0.2074, 0.4156], ["O", 0.1822, 0.0971, 0.8073], ["O", 0.0106, 0.1617, 0.7712], ["O", 0.5987, 0.3662, 0.5546], ["O", 0.9612, 0.8386, 0.7632], ["Al", 0.3878, 0.4473, 0.8015], ["O", 0.2562, 0.6308, 0.2267], ["O", 0.5424, 0.5298, 0.6148], ["O", 0.5621, 0.8882, 0.4494], ["Al", 0.3938, 0.7774, 0.253], ["O", 0.3016, 0.4586, 0.5513], ["Al", 0.9169, 0.4579, 0.356], ["Al", 0.191, 0.9844, 0.4774], ["O", 0.7594, 0.9822, 0.6136], ["O", 0.75, 0.0383, 0.2572], ["Al", 0.8744, 0.1975, 0.2853], ["Al", 0.6248, 0.0634, 0.4465], ["Al", 0.129, 0.75, 0.5275], ["O", 0.546, 0.335, 0.6791], ["O", 0.3242, 0.6034, 0.4404], ["Al", 0.1076, 0.2066, 0.8312], ["O", 0.4356, 0.4194, 0.2641], ["O", 0.5587, 0.5779, 0.362], ["O", 0.0326, 0.1, 0.5936], ["O", 0.0467, 0.763, 0.2458], ["O", 0.4193, 0.5312, 0.7371], ["O", 0.8518, 0.4092, 0.6884], ["Al", 0.144, 0.2862, 0.3099], ["Al", 0.0463, 0.026, 0.7516], ["O", 0.7224, 0.3351, 0.7773], ["O", 0.0835, 0.8914, 0.3283], ["O", 0.0432, 0.3215, 0.2564], ["Al", 0.7841, 0.7665, 0.7214], ["O", 0.2549, 0.4738, 0.3171], ["Al", 0.6945, 0.0922, 0.6355], ["O", 0.7151, 0.5702, 0.7225], ["O", 0.0687, 0.4498, 0.6066], ["Al", 0.6429, 0.2708, 0.3415], ["O", 0.7343, 0.8238, 0.8965], ["O", 0.4973, 0.3096, 0.3558], ["O", 0.7249, 0.5677, 0.852], ["O", 0.5209, 0.0613, 0.6246], ["O", 0.4954, 0.9482, 0.2209], ["Al", 0.0288, 0.1145, 0.5227], ["Al", 0.6895, 0.2796, 0.5367], ["O", 0.8795, 0.7986, 0.6508], ["Al", 0.8948, 0.4206, 0.6184], ["O", 0.8015, 0.7958, 0.2857], ["Al", 0.1679, 0.6014, 0.4303], ["O", 0.518, 0.7382, 0.2824], ["O", 0.5731, 0.1501, 0.3987], ["Al", 0.1913, 0.1712, 0.6333], ["O", 0.0345, 0.8153, 0.4869], ["Al", 0.4477, 0.5503, 0.3067], ["O", 0.036, 0.2839, 0.5055], ["O", 0.6172, 0.7174, 0.6842], ["O", 0.5047, 0.358, 0.455], ["Al", 0.6981, 0.9562, 0.7521], ["Al", 0.6227, 0.4892, 0.405], ["O", 0.4605, 0.34, 0.7928], ["O", 0.0924, 0.0495, 0.6832], ["Al", 0.4073, 0.2627, 0.2902], ["O", 0.3161, 0.8608, 0.293], ["O", 0.2867, 0.9083, 0.5073], ["O", 0.8105, 0.2945, 0.3191], ["O", 0.501, 0.8638, 0.7409], ["O", 0.7279, 0.3244, 0.8745], ["Al", 0.997, 0.5221, 0.7294], ["O", 0.0443, 0.6846, 0.6996], ["O", 0.4725, 0.0819, 0.8122], ["O", 0.7341, 0.1151, 0.7056], ["O", 0.7724, 0.253, 0.5961], ["O", 0.7271, 0.0754, 0.8126], ["Al", 0.6813, 0.7055, 0.844], ["O", 0.842, 0.9581, 0.7136], ["Al", 0.4416, 0.1536, 0.6584], ["O", 0.0893, 0.4352, 0.7193], ["O", 0.2432, 0.338, 0.6548], ["Zn", 0.3949, 0.298, 0.5349], ["O", 0.1155, 0.775, 0.5938], ["O", 0.2307, 0.3791, 0.8348], ["Al", 0.7001, 0.8797, 0.291], ["Al", 0.9773, 0.866, 0.2692], ["Al", 0.1462, 0.043, 0.3684], ["O", 0.7362, 0.9225, 0.3602], ["Al", 0.1411, 0.4501, 0.5402], ["Al", 0.458, 0.7303, 0.4763], ["O", 0.3137, 0.1092, 0.2409], ["O", 0.4027, 0.2226, 0.8919], ["O", 0.1971, 0.1333, 0.5067], ["Al", 0.3907, 0.946, 0.7597], ["Al", 0.4105, 0.0261, 0.2581], ["Al", 0.8587, 0.7812, 0.4856], ["O", 0.7558, 0.4505, 0.373], ["Al", 0.1906, 0.4584, 0.6608], ["O", 0.8492, 0.5521, 0.6059], ["O", 0.2328, 0.8191, 0.7856], ["O", 0.5063, 0.7327, 0.5441], ["O", 0.3352, 0.1624, 0.6053], ["O", 0.493, 0.5889, 0.8498], ["Al", 0.6893, 0.5395, 0.5791], ["O", 0.9633, 0.5756, 0.7933], ["Zn", 0.7446, 0.7502, 0.3674], ["Al", 0.4308, 0.592, 0.5915], ["O", 0.0466, 0.0327, 0.2392], ["Al", 0.5447, 0.5156, 0.6888], ["O", 0.3485, 0.6267, 0.6497], ["Al", 0.9806, 0.7195, 0.6383], ["O", 0.5793, 0.117, 0.5071], ["Al", 0.3678, 0.1727, 0.8237], ["Al", 0.0644, 0.7603, 0.7675], ["O", 0.1534, 0.723, 0.3911], ["Al", 0.1445, 0.5057, 0.2702], ["O", 0.8129, 0.1438, 0.4339], ["O", 0.0119, 0.0204, 0.4109], ["Al", 0.6973, 0.4008, 0.7176], ["Al", 0.8021, 0.4715, 0.8287], ["O", 0.8354, 0.3778, 0.4979], ["O", 0.752, 0.6929, 0.5414], ["O", 0.2312, 0.1948, 0.3262], ["O", 0.3676, 0.048, 0.7128], ["Al", 0.9215, 0.3121, 0.4621], ["O", 0.132, 0.5953, 0.5051], ["O", 0.6983, 0.7957, 0.7834], ["O", 0.9746, 0.1793, 0.3393], ["O", 0.536, 0.1876, 0.2837], ["Zn", 0.7121, 0.8536, 0.555], ["Zn", 0.5742, 0.3842, 0.8886], ["Zn", 0.9259, 0.2355, 0.7277], ["Zn", 0.4219, 0.0045, 0.5597], ["Al", 0.9135, 0.9772, 0.6459], ["O", 0.8761, 0.9514, 0.5027], ["Al", 0.4627, 0.7008, 0.7092], ["O", 0.0139, 0.4359, 0.4095], ["O", 0.7593, 0.6665, 0.4324], ["O", 0.959, 0.1242, 0.874], ["Al", 0.1416, 0.7612, 0.3229], ["H", 0.0213, 0.6996, 0.2152], ["H", 0.6005, 0.9975, 0.2252], ["H", 0.0052, 0.0495, 0.2077], ["H", 0.2129, 0.0759, 0.2335], ["H", 0.4374, 0.5911, 0.8795], ["H", 0.8119, 0.9175, 0.8899], ["H", 0.8051, 0.0884, 0.8371], ["H", 0.967, 0.1462, 0.9119]]}, "structure_after_r2scan": {"lattice_angstrom": [[10.97, 0.0, 0.0], [-5.485, 9.5, 0.0], [0.0, 0.0, 24.74]], "sites_fractional": [["W", 0.1647, 0.6239, 0.0578], ["S", 0.8318, 0.2907, 0.9949], ["S", 0.8307, 0.2916, 0.1222], ["W", 0.3321, 0.9586, 0.0575], ["S", 0.9976, 0.6246, 0.9947], ["S", 0.9979, 0.6226, 0.1215], ["W", 0.1665, 0.1251, 0.0591], ["S", 0.8336, 0.7906, 0.9958], ["S", 0.8317, 0.7905, 0.1227], ["W", 0.3309, 0.4576, 0.0591], ["S", 0.999, 0.1245, 0.997], ["S", 0.9976, 0.1247, 0.1217], ["W", 0.4983, 0.7916, 0.0577], ["S", 0.1648, 0.4569, 0.9947], ["S", 0.1641, 0.4581, 0.1219], ["W", 0.4967, 0.2911, 0.0582], ["S", 0.1645, 0.9585, 0.9948], ["S", 0.1666, 0.9577, 0.1219], ["W", 0.6651, 0.625, 0.0585], ["S", 0.3299, 0.2917, 0.9954], ["S", 0.3319, 0.2918, 0.1228], ["W", 0.8309, 0.956, 0.0586], ["S", 0.4978, 0.6237, 0.995], ["S", 0.4984, 0.6258, 0.122], ["W", 0.665, 0.1247, 0.0584], ["S", 0.3314, 0.7911, 0.9941], ["S", 0.3307, 0.7913, 0.1202], ["W", 0.8305, 0.4569, 0.0579], ["S", 0.4991, 0.1257, 0.9944], ["S", 0.4979, 0.1252, 0.1213], ["W", 0.9988, 0.7911, 0.059], ["S", 0.6627, 0.4577, 0.9945], ["S", 0.6642, 0.4575, 0.1216], ["W", 0.9979, 0.2923, 0.0588], ["S", 0.6659, 0.9588, 0.9947], ["S", 0.6651, 0.957, 0.1212], ["Al", 0.8867, 0.0579, 0.3928], ["O", 0.2818, 0.06, 0.4146], ["O", 0.0486, 0.5629, 0.3053], ["Al", 0.6493, 0.1968, 0.8243], ["Al", 0.4541, 0.2051, 0.415], ["O", 0.1766, 0.1027, 0.8074], ["O", 0.005, 0.169, 0.7715], ["O", 0.5982, 0.3666, 0.5554], ["O", 0.9567, 0.844, 0.7634], ["Al", 0.3843, 0.4529, 0.8012], ["O", 0.2619, 0.6304, 0.2263], ["O", 0.5391, 0.5331, 0.6144], ["O", 0.568, 0.8887, 0.4496], ["Al", 0.3979, 0.7769, 0.2535], ["O", 0.2977, 0.4677, 0.5519], ["Al", 0.921, 0.4584, 0.3547], ["Al", 0.189, 0.9859, 0.4765], ["O", 0.7592, 0.9878, 0.6132], ["O", 0.7544, 0.0367, 0.2576], ["Al", 0.8795, 0.1965, 0.2852], ["Al", 0.6295, 0.0634, 0.4454], ["Al", 0.1274, 0.7517, 0.5273], ["O", 0.5428, 0.3383, 0.679], ["O", 0.3248, 0.6089, 0.4394], ["Al", 0.1035, 0.2137, 0.8312], ["O", 0.4426, 0.4204, 0.2638], ["O", 0.5618, 0.5758, 0.3622], ["O", 0.0321, 0.1068, 0.5938], ["O", 0.0462, 0.7571, 0.2481], ["O", 0.418, 0.5374, 0.7369], ["O", 0.8478, 0.4147, 0.6889], ["Al", 0.1482, 0.2854, 0.3097], ["Al", 0.0385, 0.0316, 0.7518], ["O", 0.7205, 0.3422, 0.7779], ["O", 0.0862, 0.893, 0.3279], ["O", 0.0482, 0.3194, 0.2562], ["Al", 0.781, 0.7721, 0.7213], ["O", 0.2595, 0.4725, 0.3167], ["Al", 0.6937, 0.0973, 0.6348], ["O", 0.7115, 0.5756, 0.722], ["O", 0.0649, 0.4556, 0.6072], ["Al", 0.6475, 0.271, 0.3403], ["O", 0.732, 0.8294, 0.8967], ["O", 0.5011, 0.3079, 0.3554], ["O", 0.72, 0.5731, 0.8524], ["O", 0.5207, 0.0669, 0.6222], ["O", 0.5016, 0.9474, 0.2214], ["Al", 0.0297, 0.1185, 0.5229], ["Al", 0.6895, 0.2817, 0.5354], ["O", 0.8793, 0.8059, 0.6505], ["Al", 0.8912, 0.4257, 0.6192], ["O", 0.8025, 0.7915, 0.2858], ["Al", 0.1671, 0.6034, 0.4295], ["O", 0.5211, 0.7374, 0.2833], ["O", 0.5771, 0.1478, 0.3971], ["Al", 0.1894, 0.1796, 0.6344], ["O", 0.0335, 0.8169, 0.4872], ["Al", 0.4519, 0.5497, 0.3067], ["O", 0.0349, 0.2869, 0.5061], ["O", 0.6152, 0.7234, 0.6834], ["O", 0.51, 0.355, 0.4549], ["Al", 0.6962, 0.963, 0.7525], ["Al", 0.6263, 0.4873, 0.4046], ["O", 0.456, 0.3444, 0.7937], ["O", 0.0903, 0.0578, 0.684], ["Al", 0.4123, 0.2624, 0.2893], ["O", 0.3178, 0.8606, 0.2918], ["O", 0.2853, 0.9094, 0.5069], ["O", 0.8148, 0.2933, 0.3187], ["O", 0.499, 0.8701, 0.7409], ["O", 0.7247, 0.3306, 0.875], ["Al", 0.9926, 0.5284, 0.7301], ["O", 0.0402, 0.6906, 0.7001], ["O", 0.4688, 0.0893, 0.8109], ["O", 0.7319, 0.1205, 0.7049], ["O", 0.7731, 0.2584, 0.5954], ["O", 0.7235, 0.0825, 0.8126], ["Al", 0.6779, 0.712, 0.8441], ["O", 0.8406, 0.9646, 0.7139], ["Al", 0.4398, 0.1574, 0.6567], ["O", 0.0861, 0.4428, 0.7196], ["O", 0.2402, 0.346, 0.6556], ["Zn", 0.3949, 0.2906, 0.535], ["O", 0.1138, 0.7752, 0.5937], ["O", 0.2276, 0.3859, 0.8345], ["Al", 0.7034, 0.878, 0.2912], ["Al", 0.9784, 0.864, 0.2693], ["Al", 0.1505, 0.0439, 0.3679], ["O", 0.7424, 0.9212, 0.3603], ["Al", 0.1364, 0.4539, 0.5409], ["Al", 0.4587, 0.7318, 0.4762], ["O", 0.3173, 0.1078, 0.2402], ["O", 0.3994, 0.225, 0.8925], ["O", 0.1976, 0.1357, 0.5065], ["Al", 0.3883, 0.9521, 0.7592], ["Al", 0.4153, 0.0261, 0.257], ["Al", 0.8577, 0.7825, 0.4855], ["O", 0.7596, 0.4506, 0.3715], ["Al", 0.1879, 0.4663, 0.6613], ["O", 0.846, 0.5571, 0.6062], ["O", 0.2303, 0.8272, 0.786], ["O", 0.5054, 0.7389, 0.5446], ["O", 0.3317, 0.1698, 0.6058], ["O", 0.4898, 0.5942, 0.8495], ["Al", 0.6855, 0.5413, 0.5788], ["O", 0.9603, 0.5829, 0.7941], ["Zn", 0.7485, 0.7474, 0.3671], ["Al", 0.4283, 0.5976, 0.5918], ["O", 0.048, 0.0294, 0.239], ["Al", 0.542, 0.5213, 0.6883], ["O", 0.3467, 0.6336, 0.6502], ["Al", 0.9791, 0.7256, 0.6381], ["O", 0.5819, 0.1173, 0.5058], ["Al", 0.3618, 0.1768, 0.8244], ["Al", 0.0618, 0.7677, 0.7678], ["O", 0.1486, 0.7207, 0.3892], ["Al", 0.1496, 0.5038, 0.2693], ["O", 0.817, 0.1441, 0.4332], ["O", 0.0182, 0.0219, 0.4117], ["Al", 0.6929, 0.4057, 0.7181], ["Al", 0.7995, 0.4782, 0.8297], ["O", 0.8325, 0.3777, 0.4953], ["O", 0.7469, 0.6936, 0.5404], ["O", 0.2363, 0.1948, 0.3257], ["O", 0.365, 0.048, 0.7099], ["Al", 0.9223, 0.3133, 0.461], ["O", 0.1284, 0.5968, 0.5042], ["O", 0.6947, 0.802, 0.7832], ["O", 0.9794, 0.1779, 0.3393], ["O", 0.5405, 0.1879, 0.2825], ["Zn", 0.7125, 0.8576, 0.5551], ["Zn", 0.5671, 0.3905, 0.8867], ["Zn", 0.9224, 0.2434, 0.7273], ["Zn", 0.4266, 0.9994, 0.5571], ["Al", 0.9126, 0.9839, 0.6461], ["O", 0.8776, 0.9538, 0.5031], ["Al", 0.4618, 0.7077, 0.7094], ["O", 0.0166, 0.436, 0.4087], ["O", 0.7623, 0.665, 0.4324], ["O", 0.9545, 0.1337, 0.8739], ["Al", 0.1408, 0.7597, 0.3206], ["H", 0.0177, 0.6857, 0.2208], ["H", 0.6068, 0.9966, 0.2263], ["H", 0.0051, 0.0471, 0.2081], ["H", 0.2166, 0.074, 0.2327], ["H", 0.431, 0.6079, 0.8748], ["H", 0.8079, 0.9241, 0.8904], ["H", 0.8017, 0.0967, 0.8372], ["H", 0.9625, 0.1522, 0.9121]]}, "definitions": "The barrier for holes is the channel's valence edge less the insulator's, and that for electrons is the insulator's conduction edge less the channel's. By our own rule, the glass's valence edge passes over one filled level for every 20 anions, which in oxides usually puts it 0.2 to 0.7 eV under the highest, and with nitrogen can put it further. Its conduction edge passes over up to as many empty levels that are spread over fewer than ten atoms.", "run_times": ["r²SCAN and HSE06 on the channel in our DFT code, 2 runs (3 to 12 atoms): 22 to 28 s each on 16 vCPUs (AMD EPYC, Intel Xeon).", "melt, quench and vibrations of the glass with PET-MAD, 6 runs (125 atoms): 2,875 to 2,987 s each on 4 vCPUs (AMD EPYC).", "r²SCAN relaxation of the glass in our DFT code, 6 runs (125 atoms): 141 to 419 s each on 16 vCPUs (AMD EPYC, Intel Xeon).", "levels of the glass in our DFT code, once with HSE06 and twice with dielectric-dependent PBE0, 6 runs (125 atoms): 167 to 326 s each on 16 vCPUs (AMD EPYC, Intel Xeon).", "melt and quench of the film with PET-MAD, 16 runs (149 atoms): 845 to 3,243 s each on 4 vCPUs (AMD EPYC, Intel Xeon).", "relaxation of the sheet on the film with PET-MAD and D3, 16 runs (185 atoms): 452 to 925 s each on 4 vCPUs (AMD EPYC).", "r²SCAN+rVV10 relaxation of the stack in our DFT code, 16 runs (185 atoms): 41 to 260 s each on 16 vCPUs (AMD EPYC, Intel Xeon)."]}